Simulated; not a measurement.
{"formula": "Sr3CdPtO6", "space_group": "R-3c", "property": "spin–orbit splittings at the band edges", "method": {"name": "r²SCAN with spin–orbit coupling", "program": "dft", "known_error": "In our tests on 11 semiconductors with no atom heavier than tellurium, r²SCAN's split-off energies were typically 5% under the measured ones (in Carrier and Wei, arXiv:cond-mat/0403409), while its gaps are usually too narrow, and its spin splittings have had only one test against measurement (Sakano et al., arXiv:1205.3005)."}, "notes": ["The bands, and so the gap, were made self-consistent with spin–orbit coupling, with no atom moved.", "The crystal has an inversion, which with time reversal keeps every level twofold, so no band's spins are split.", "Coordinates of k are in the reciprocal axes of the conventional cell.", "The remaining notes are on the crystal's structure and ground state.", "In our tests on compounds of Rh, Ir, Pd, Pt or Au with oxygen or a halogen, the gap in r²SCAN was typically 30 to 50% narrower than HSE06's, which may itself be too wide."], "structure": {"cell": {"a": 9.637, "c": 11.674}, "sites": [["Sr", "18e", 0.3636, 0, 0.25], ["Cd", "6a", 0, 0, 0.25], ["Pt", "6b", 0, 0, 0], ["O", "36f", 0.0222, 0.1787, 0.3942]], "relaxed_in": "r²SCAN", "starting_structure": "a measured one from the Crystallography Open Database"}, "values": {"r²SCAN_gap_without_the_coupling_eV": 2.68, "r²SCAN_gap_with_the_coupling_eV": 2.6, "valence_top_at": "zone-boundary point k = (0.5, 0.5, 0)", "conduction_bottom_at": "Γ", "valence_spin_splitting_meV": 0, "valence_spin_splitting_coefficient_α_eV_Å": 0, "conduction_spin_splitting_meV": 0, "conduction_spin_splitting_coefficient_α_eV_Å": 0}, "ground_state": {"method": "r²SCAN", "program": "dft", "energy_above_hull_meV_per_atom": 0, "magnetic_order": "none"}, "notes_on_the_results": {"notes": ["Without the coupling, the valence edge at the zone-boundary point k = (0.5, 0.5, 0) has three levels within 331 meV. With it, the second pair of levels there lies 276 meV lower than the first, and the third 475 meV lower. The closest fit to one threefold level has a split-off energy of 252 meV. That doesn't count as a value, since levels so far apart may be unrelated, and fit by chance.", "Without the coupling, the conduction edge isn't a threefold level that lies clear of the other bands, so it gets no split-off energy."]}, "run_times": {"this_property": ["r²SCAN+SOC single point with band energies (22 atoms, 32 k-points, with a search for the band edges over many further k-points): 17 s on 16 vCPUs (AMD EPYC)."]}}